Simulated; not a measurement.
{"formula": "Ca2AuIn3", "space_group": "Pmm2", "property": "electric field gradients and quadrupole couplings", "method": {"name": "r²SCAN", "program": "dft", "known_error": "These runs use's own PAW data, which differ from the ground state's."}, "notes": ["The gradients are for atoms at rest. Vzz is the tensor's principal value of largest size. A coupling is the size of eQVzz/h, for the isotope's tabulated quadrupole moment Q (Stone, IAEA, INDC(NDS)-0833, 2021). A site's number counts its element's sites in the structure's order.", "Spin–orbit coupling is left out, which can move the gradients at and beside Au and In. In our tests it moved some heavy elements' by next to nothing, and Bi's in Bi₂Se₃ by over half."], "caution": "Some of these results are doubtful; see the notes after them.", "values": {"sites": {"Ca1": {"Vzz_1e21_V_per_m2": 0.25, "asymmetry": 0.19, "isotope": "43Ca", "quadrupole_coupling_size_MHz": 0.246, "highest_NQR_line_MHz": 0.052}, "Ca2": {"Vzz_1e21_V_per_m2": -0.47, "asymmetry": 0.83, "isotope": "43Ca", "quadrupole_coupling_size_MHz": 0.461, "highest_NQR_line_MHz": 0.091}, "Au": {"Vzz_1e21_V_per_m2": 38.7, "asymmetry": 0.09, "Vzz_axis": "along a", "isotope": "197Au", "quadrupole_coupling_size_MHz": 511, "highest_NQR_line_MHz": 256}, "In1": {"Vzz_1e21_V_per_m2": 15.5, "asymmetry": 0.38, "isotope": "115In", "quadrupole_coupling_size_MHz": 288, "highest_NQR_line_MHz": 47.5}, "In2": {"Vzz_1e21_V_per_m2": 15.8, "asymmetry": 0.66, "isotope": "115In", "quadrupole_coupling_size_MHz": 295, "highest_NQR_line_MHz": 47.3}, "In3": {"Vzz_1e21_V_per_m2": 14.5, "asymmetry": 0.07, "isotope": "115In", "quadrupole_coupling_size_MHz": 270, "highest_NQR_line_MHz": 45.0}}}, "structure": {"cell": {"a": 3.719, "b": 4.861, "c": 8.476}, "sites": [["Ca", "1a", 0, 0, 0], ["Ca", "1b", 0, 0.5, 0.4628], ["Au", "1c", 0.5, 0, 0.3086], ["In", "1c", 0.5, 0, 0.6346], ["In", "1d", 0.5, 0.5, 0.1523], ["In", "1d", 0.5, 0.5, 0.8136]], "relaxed_in": "r²SCAN", "starting_structure": "a calculated one from the Alexandria database"}, "ground_state": {"method": "r²SCAN", "program": "dft", "energy_above_hull_meV_per_atom": 44, "magnetic_order": "none"}, "notes_on_the_results": {"notes": ["By Löwdin's projections in the DFT code, Au's d orbitals hold 9.66 electrons, and dxy + dx²−y² − (dxz + dyz)/2 − dz² is −0.07, with z along the axis of Vzz. These counts move charge from anions to cations, so they compare only between sites with like neighbours, and to about 0.03 electron. A positive imbalance makes Vzz more positive, but uneven p orbitals, which aren't counted, often outweigh it.", "The gradient at Au is less sure than the known error says. Those of linear gold(I) were 11 to 38% too small, and those of square-planar gold(III) up to 1.9 mm/s off, most of all where the measured one is near zero.", "At Ca1, Ca2, In1, In2 and In3, a coarser mesh of k-points may change the gradient by up to a quarter, or by 0.04 × 10²¹ V/m² where it is small.", "Where the asymmetry is near 1, Vzz's sign and axis say little."]}, "run_times": {"this_property": ["r²SCAN single point with electric field gradients (6 atoms, 2,520 k-points): 67 s on 4 vCPUs (Intel Xeon).", "r²SCAN single point with electric field gradients on a coarser k-mesh as a check (6 atoms, 1,248 k-points): 70 s on 4 vCPUs (Intel Xeon).", "r²SCAN single point (6 atoms, 540 k-points): 46 s on 4 vCPUs (Intel Xeon).", "Together these used 12 vCPU-minutes."]}}